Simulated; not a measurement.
{"step": "C2H5* → CH3CH* + H*", "covered_by": "C*, 15 in the cell, or 10.7 a nm²", "face": "Al₃Ti(110)", "about": "Part of a network of reactions for the thermal atomic layer deposition of Al3Ti on itself. The slab was cut from the crystal at rev-vdW-DF2's lattice (a = 3.833, c = 8.610 Å), and is 8.1 Å thick, with its lowest 57% of atoms held and Al outermost. In rev-vdW-DF2 it had the lowest surface energy of 23 endings of 9 low-index faces that aren't polar, each in its smallest cell, at chemical potentials midway between those of the film's equilibria with its two neighbouring solids. In rev-vdW-DF2's tests of this slab with Cl, CO and an adatom, a finer k-mesh than the energies' moved an energy of adsorption by up to 0.03 eV (1.9%), a wider cell (where the site was the same) by 0.007 eV (0.5%), and more held layers by 0.07 eV (4.5%), where the percentages are of those energies' mean size.", "method": "Plane-wave PAW DFT in our DFT code. rev-vdW-DF2 made the structures and vibrations, from starts that learned potentials proposed, and r²SCAN+rVV10, optB88-vdW and RPBE are single points on those structures. optB88-vdW is close kin to rev-vdW-DF2, so their agreement shows little. RPBE has no dispersion, so it binds large fragments too weakly, to the slab and to each other. A star marks what is adsorbed. Energies are electronic, with no zero-point energy unless they say so. PET-MAD ran with D3 dispersion. The slab is Al66Ti18, with its lowest 48 atoms held, in a cell of 1.40 nm² by 25 Å, with a dipole correction. Its k-mesh is 2×2 shifted for structures and 3×3 shifted for energies, which are extrapolated from a Gaussian smearing of 0.2 eV. Each energy had a search for lower electronic states. rev-vdW-DF2's also tested for a magnet, and the other methods have spin only where it found one. In a bond or a structure the slab's atoms are marked (s) and the layer's (l), and z is from the slab's highest atom under the layer alone. Atoms count as bonded within 1.22 times the sum of their covalent radii plus 0.1 Å, and hollows of different stacking aren't told apart. Wavenumbers are with the slab held still, so by the reduced mass the stretch of a bond to one of its atoms is too low, by up to about half where that atom is much the lighter. The layer is held still too, so the stretch of a heavy atom's bond to one of its light atoms can be several times too low. The layer's copies are spectators, and whatever the equation names is added to them. Every structure has that same count, which stay whole on the slab but are arranged anew, and its energy is taken against the layer alone, as its own search arranged it, which needn't be the lowest way. What is added can squeeze the spectators into the rest of a small cell, which can cost more than on a wide face at this coverage. Only a metal atom that is added, bare or in a complex, may bond to spectators, and not if one of its ligands is their like. Any other bond to one counts as another species, and so as another step. Whether such a layer would form, or last at a process's temperature, isn't tested here. Each reactant and product is at its lowest found, in a cell of its own with the whole layer.", "the_layer_alone_in_rev-vdW-DF2": {"copies_by_their_bonds": {"C to 4 Al and 1 Ti": 6, "C to 3 Al and 1 Ti": 4, "C to 4 Al and 2 Ti": 3, "C to 5 Al and 1 Ti": 2}, "copies_under_a_slab_atom": 9, "it_rebuilds_the_face": "It moves atoms of the slab by up to about 1.7 Å."}, "search": "The learned potential PET-MAD began 18 scans and 40 guesses with the bonds half made, tried tops in 112 further arrangements of the spectators, and refined the lowest. DFT tried 2 of its lowest paths, and a lower one may exist. Moves between sites, of the spectators too, are taken to be faster than the step.", "known_errors": ["Against 15 barriers of small molecules on Ru, Rh, Ir and NiAl, derived from measurements (three are those of functionals that match molecular beams, one of them RPBE), the mean absolute error was 0.41 eV (46% of the mean size) in rev-vdW-DF2, 0.50 (55%) in r²SCAN+rVV10, 0.35 (39%) in optB88-vdW and 0.16 (18%) in RPBE. On average rev-vdW-DF2 put the 7 from the gas 0.56 eV (77%) too low, the 5 splittings on the surface 0.29 eV (31%) too low and the 3 recombinations 0.28 eV (22%) too high. In rev-vdW-DF2, 29 differences between them of over 0.2 eV (0.87 on average) were 58% off, and 86% had the right sign. So rev-vdW-DF2 missed our pass mark (0.2 eV and 25%, with differences under 50% off and 85% right in sign). RPBE met it. Trends between faces are barely tested. No measured case had a halogen, a precursor or a large ligand, or was on Mo or a silicide.", "That check is of clean faces. Among spectators only two values were checked, water's binding among O on Ru and CO's barrier to burning among O on Rh (with 0.44 of a layer, against the measured 0.5), and the mean absolute error was 0.18 eV (20% of the mean size) in rev-vdW-DF2, 0.33 (37%) in r²SCAN+rVV10, 0.18 (21%) in optB88-vdW and 0.27 (30%) in RPBE. These are too few for a pass.", "A lower arrangement may exist. A fragment that is no step's reactant has seldom had such a start.", "Of 161 random states and tops on covered faces, a search twice as long from another seed found one lower by over 0.1 eV for 29 (18%), by 1.12 eV at most, and only a higher one for 25. It found one for 1 of the 2 that had none.", "In 14 random cases with no spin in the narrower cells, VASP's r²SCAN+rVV10 gave the saddles' heights over their two ends within 0.008 eV of this program's on average (1.0% of their mean size), and 0.04 eV at worst."], "outcome": "The top is a saddle that was converged on DFT's forces, with a negative curvature along its mode. DFT relaxations from its two sides gave the structures before and after it. Those could stop at 0.05 eV/Å, so either may be a shelf and no true minimum.", "top_above_the_reactants_eV": {"covered": {"r²SCAN+rVV10": 1.88, "optB88-vdW": 1.84, "RPBE": 2.21}, "clean": {"rev-vdW-DF2": 1.03, "r²SCAN+rVV10": 1.01, "optB88-vdW": 1.13, "RPBE": 1.39}}, "top_above_the_products_eV": {"covered": {"r²SCAN+rVV10": 2.13, "optB88-vdW": 2.09, "RPBE": 2.32}, "clean": {"rev-vdW-DF2": 0.8, "r²SCAN+rVV10": 0.78, "optB88-vdW": 0.87, "RPBE": 0.81}}, "reaction_energy_eV": {"covered": {"rev-vdW-DF2": -0.2, "r²SCAN+rVV10": -0.25, "optB88-vdW": -0.25, "RPBE": -0.11, "range": "0.14 eV, 69% of their mean size (0.05 eV without RPBE)", "signs": "agree"}, "clean": {"rev-vdW-DF2": 0.23, "r²SCAN+rVV10": 0.23, "optB88-vdW": 0.26, "RPBE": 0.58}}, "rise_of_the_top_from_the_clean_face_eV": {"r²SCAN+rVV10": -0.33, "optB88-vdW": -0.28, "RPBE": -0.23, "signs": "agree"}, "rates": {"about": "By transition-state theory, at kT/h over the highest in free energy of the top and the two sides, with no tunnelling, diffusion or count of equivalent paths. Where two fragments meet, a constant is per site, and is to be multiplied by both coverages. The adsorbate's atoms vibrate harmonically on a rigid slab, with imaginary modes and those under 50 cm⁻¹ raised to that, which understates the entropy of what is loosely bound. They leave out the layer's own vibrations and the entropy of its arrangements.", "°C": [200, 300, 400], "forward": {"rev-vdW-DF2_zero_point_change_to_the_top_eV": -0.15, "rev-vdW-DF2_prefactor_over_the_top_at_300_°C_per_s": "1.2e+12", "log10_rate_constant_per_s": {"rev-vdW-DF2": [-6.2, -3.0, -0.7], "r²SCAN+rVV10": [-6.4, -3.1, -0.8], "optB88-vdW": [-6.0, -2.8, -0.5], "RPBE": [-9.9, -6.0, -3.3], "range": [3.9, 3.2, 2.8], "range_without_RPBE": [0.4, 0.3, 0.3]}}, "backward": {"rev-vdW-DF2_zero_point_change_to_the_top_eV": -0.02, "rev-vdW-DF2_prefactor_over_the_top_at_300_°C_per_s": "9.5e+12", "log10_rate_constant_per_s": {"rev-vdW-DF2": [-8.9, -5.0, -2.3], "r²SCAN+rVV10": [-9.6, -5.6, -2.8], "optB88-vdW": [-9.2, -5.3, -2.5], "RPBE": [-11.6, -7.3, -4.2], "range": [2.7, 2.3, 1.9], "range_without_RPBE": [0.7, 0.6, 0.5]}}}, "in_rev-vdW-DF2": {"apart": {"C2H5*": "C to 1 Al", "CH3CH*": "C to 2 Al", "H*": "H to 2 Al"}, "along_the_path": {"before": {"eV_against_the_top_on_the_structures_mesh": -1.48, "parting_C1–H2_Å": 1.11, "bonded": "C to 1 Al"}, "top": {"eV_against_the_top_on_the_structures_mesh": 0.0, "parting_C1–H2_Å": 1.59, "bonded": "C to 2 Al; H to 1 Al"}, "after": {"eV_against_the_top_on_the_structures_mesh": -1.79, "parting_C1–H2_Å": 3.24, "bonded": "C to 2 Al; H to 2 Al"}}, "at_the_top": {"bonds_to_the_slab_Å": {"C1–Al(s)": [2.07, 2.18], "H2–Al(s)": [1.72]}, "own_bonds_Å": {"C1–H3": 1.1, "C1–C4": 1.53, "C4–H5": 1.1, "C4–H6": 1.1, "C4–H7": 1.1}, "bader_charge_e": "not given, as its basins were doubtful", "work_function_eV": {"the_layer_alone": 4.18, "with_it": 3.95}, "wavenumbers_cm-1": "1220i 89 150 183 236 288 456 705 919 985 1012 1020 1203 1344 1415 1428 1569 2883 2933 2951 2980", "to_the_nearest_spectators_Å": ["C1–C(l) 3.02", "H2–C(l) 3.11", "H5–C(l) 3.14"], "structure_Å": "C1 0.00 0.00 1.35; H2 -1.58 -0.05 1.22; H3 0.10 -0.86 2.04; C4 -0.06 1.31 2.13; H5 -0.21 2.18 1.46; H6 0.88 1.50 2.68; H7 -0.88 1.32 2.87; Al(s) 1.31 -0.05 -0.24; Al(s) -1.20 -0.71 -0.32; C(l) -0.05 0.29 -1.66; C(l) -2.96 -0.62 -1.51; C(l) -0.37 3.21 -1.50"}}, "doubts": ["Some of these results are doubtful; see the notes after them."], "notes_on_the_results": {"doubts": ["C2H5*, with the layer, moves an atom of the slab by about 2.07 Å, so it doesn't simply lie on the face as that was cut.", "CH3CH*, with the layer, moves an atom of the slab by about 1.45 Å, so it doesn't simply lie on the face as that was cut.", "H*, with the layer, moves an atom of the slab by about 1.61 Å, so it doesn't simply lie on the face as that was cut.", "The top, with the layer, moves an atom of the slab by about 1.55 Å, so it doesn't simply lie on the face as that was cut."]}, "run_times": ["a search for a fragment's layers with the learned potential PET-MAD (108 atoms): 3,898 s on 16 vCPUs (AMD EPYC).", "anneals by molecular dynamics, and relaxations with a learned potential, and not DFT (99 atoms): 114 s on one shared H100.", "relaxations with a learned potential, and not DFT (99 atoms): 2 s on one shared H100.", "rev-vdW-DF2 relaxation of a slab in our DFT code, 5 runs (99 atoms): 61 to 125 s each on 16 vCPUs (AMD EPYC).", "rev-vdW-DF2 single point on a slab in our DFT code, with a search for lower electronic states, 4 runs (99 to 106 atoms): 22 to 460 s each on 16 vCPUs (AMD EPYC, Intel Xeon).", "a search for a fragment's poses with the learned potential PET-MAD (91 atoms): 282 s on 16 vCPUs (Intel Xeon).", "a search for a step's saddles with the learned potential PET-MAD, 2 runs (91 to 106 atoms): 579 to 2,418 s each on 16 vCPUs (AMD EPYC, Intel Xeon).", "a search for a fragment's poses among spectators with the learned potential PET-MAD (106 atoms): 988 s on 16 vCPUs (AMD EPYC).", "rev-vdW-DF2 search for a saddle and its ends in our DFT code, with the learned potential PET-MAD choosing the steps (106 atoms): 1,192 s on 16 vCPUs (AMD EPYC).", "r²SCAN+rVV10 single point on a slab in our DFT code, with a search for lower electronic states, 2 runs (99 to 106 atoms): 110 to 268 s each on 16 vCPUs (AMD EPYC, Intel Xeon).", "optB88-vdW single point on a slab in our DFT code, with a search for lower electronic states, 2 runs (99 to 106 atoms): 37 to 38 s each on 16 vCPUs (AMD EPYC).", "RPBE single point on a slab in our DFT code, with a search for lower electronic states, 2 runs (99 to 106 atoms): 28 to 88 s each on 16 vCPUs (AMD EPYC, Intel Xeon).", "rev-vdW-DF2 force constants of an adsorbate by finite differences in our DFT code, 2 runs (106 atoms): 355 to 463 s each on 16 vCPUs (AMD EPYC)."]}